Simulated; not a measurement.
{"formula": "Ca3ZnSc3S8", "space_group": "R-3m", "property": "orbital make-up of the electronic states", "method": {"name": "r²SCAN, with Löwdin's projections of the states", "program": "our DFT code", "known_error": "In our tests on 61 crystals, our DFT code and VASP agreed within 0.05 eV on a centre and 1 point on a share nine times in ten, but another choice of orbitals often changes a share by 10 to 60% of itself, and typically moves a centre by 0.1 eV, or by 0.3 for an early metal's d and 0.7 for a metal's p."}, "notes": ["Our DFT code projects the states on free atoms' orbitals, made orthogonal by Löwdin's method, and our own script averages over energy, so counts and shares are approximate.", "A shell's centre is the mean energy of the middle 80% of its filled states, over all its element's atoms, and its marks are the means around their 10% and 90% points. Its count includes its share of the bonds, so a formally empty shell has one too.", "In our tests against measurement (in arXiv:1505.05245 and arXiv:2007.11150), r²SCAN put the d states of Zn and Cd 1.6 to 3.2 eV too high.", "Energies are from the Fermi level, and states are counted down to −17 eV. A shell may have gaps between its marks, so its centre is a mean and needn't be a level. Weight in a distant band can pull a mark far out, and the centre too.", "Densities of states are of both spins, and are converged to about 5%, except beside narrow peaks and in dips. Those at the Fermi level are averaged over about 0.1 eV, so beside a steep edge they take in its tail.", "The rest of the states lies in shells that aren't named, such as most elements' outer s, or in no orbital, as between the atoms. Most metals' empty p shells aren't projected on, so their neighbours' counts and shares take in part of that weight.", "The empty d shell of Ca is projected on for the shares, and not for the counts.", "The d shells of Ca and Sc are wide enough to take in part of the neighbours' states, so their weight in the filled states and at the Fermi level can be too high."], "values": {"filled_shells": {"Zn 3d": {"electrons_per_atom": 10.0, "centre_eV": -7.67, "lower_mark_eV": -7.7, "upper_mark_eV": -7.4}, "Sc 3d": {"electrons_per_atom": 1.7, "centre_eV": null, "lower_mark_eV": null, "upper_mark_eV": -0.7}, "S 3p": {"electrons_per_atom": 5.1, "centre_eV": -4.21, "lower_mark_eV": -5.8, "upper_mark_eV": -2.6}}, "states_at_the_fermi_level_per_eV_per_atom": 0.23, "mean_states_per_eV_per_atom_in_ranges_from_the_fermi_level": {"−1.5 to 0 eV": 0.044, "−0.3 to 0 eV": 0.19, "0 to 0.3 eV": 0.3, "0 to 1.5 eV": 0.5}, "shares_at_the_fermi_level_percent": {"Sc 3d": 68, "Ca 3d": 20, "S 3p": 6, "the rest": 7}, "states_at_the_fermi_level_per_eV_per_atom_of_its_element": {"Ca 3d": 0.24, "Zn 3d": 0.001, "Sc 3d": 0.79, "S 3p": 0.024}}, "structure": {"cell": {"a": 7.531, "c": 19.174}, "sites": [["Ca", "9d", 0.5, 0, 0.5], ["Zn", "3a", 0, 0, 0], ["Sc", "9e", 0.5, 0, 0], ["S", "6c", 0, 0, 0.2566], ["S", "18h", 0.1658, 0.8342, 0.0742]], "relaxed_in": "r²SCAN", "starting_structure": "a calculated one from the Alexandria database"}, "ground_state": {"method": "r²SCAN", "program": "our DFT code", "energy_above_hull_meV_per_atom": 95, "magnetic_order": "none"}, "notes_on_the_results": {"notes": ["Part of Sc 3d lies far down, among the s bands, which pull its lower mark down to −10.5 eV, and can pull its centre too, which comes out at −4.31 eV, so neither is given as a value.", "Within 1.5 eV of the Fermi level the density of states, per eV and atom and averaged over about 0.1 eV, is highest (1.03) at +1.40 eV. Unaveraged, it is under 0.002, as in a gap or a very light band, from about −1.79 to −0.49 eV.", "The remaining notes are on the crystal's structure and ground state.", "The ground state's Fermi level lies about 0.5 eV above a gap of about 1.3 eV, with 1 electron between them for every 15 atoms."]}, "run_times": {"this_property": ["Our DFT code, r²SCAN single point with density of states, 2 runs (15 atoms, 6×6×6 k-mesh, 11×11×11 k-mesh for the density of states): 25 to 43 s each on 16 vCPUs.", "Of these, the runs added for the analysis of the shells (methods run: r²SCAN) used 6.7 vCPU-minutes.", "Of these, the runs added for the analysis of the Fermi level (methods run: r²SCAN) used 11 vCPU-minutes.", "A calculation may also rest on runs that weren't added for it."]}}